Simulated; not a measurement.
{"material": "β-In₀.₂₅Ga₁.₇₅O₃/β-Al₀.₂₅In₀.₂₅Ga₁.₅O₃ on β-In₀.₂₅Ga₁.₇₅O₃(010)", "family": "junctions of β-Ga₂O₃'s alloys", "design": {"substrate": "beta-In0.25Ga1.75O3", "face": "010", "first": "beta-In0.25Ga1.75O3", "second": "beta-Al0.25In0.25Ga1.5O3"}, "junction": "β-In₀.₂₅Ga₁.₇₅O₃/β-Al₀.₂₅In₀.₂₅Ga₁.₅O₃ on β-In₀.₂₅Ga₁.₇₅O₃(010)", "structure": "β-gallia", "substrate": "β-In₀.₂₅Ga₁.₇₅O₃", "face": "(010)", "method": {"program": "dft", "version": "0.2.0 for most permittivities and relaxations of superlattices", "settings": "PAW at 520 eV. Each layer is relaxed in r²SCAN as a strained bulk crystal. Its band edges are those of a dielectric-dependent hybrid, which is PBE0 with its share of exact exchange set once to the inverse of the layer's electronic permittivity in r²SCAN. r²SCAN adds the shifts from a finer k-mesh and from spin–orbit coupling. The potentials at the atoms of an r²SCAN superlattice line up the two layers, whose middles are held while the interfaces relax, and the barriers are the mean of its two interfaces'."}, "check_against_measurements": {"summary": "The barrier for electrons was compared with 10 measured junctions of β-(Al,Ga)₂O₃ on β-Ga₂O₃ (Bhuiyan et al., 2020, 2021 and 2023; Wakabayashi et al., 2018), each a valence offset from photoemission plus measured gaps, with up to 52% Al, which was rounded to eighths. Its mean error was 0.07 eV in a value and 0.12 eV in a change between two junctions, but nine of the ten come from one laboratory and are uncertain by 0.15 to 0.2 eV, and four are on (100), which isn't offered here since its calculated value depends by up to 0.2 eV on where the alloy's cell is cut. The barrier for holes, on which the type of alignment rests, failed its check, and the face's effect, alloys with In or more Al, other substrates and the gaps are unchecked.", "properties": {"barrier for electrons": {"bar": "met", "least_change_taken_as_resolved": "0.2 eV"}}, "failed": {"barrier for holes": "an error in a change of 0.133 eV, against a bar of 0.06 and 0.125 for predicting no change"}}, "warnings": "An alloy is one small ordered cell, the interfaces are undoped, and the atoms don't vibrate. Whether a layer could be grown, or would relax its strain, separate or take another structure, is untested.", "definitions": "The barrier for electrons is the second layer's conduction edge less the first's, and that for holes is the first's valence edge less the second's. Of the four methods, the last is the result, and the only one that the check against measurements speaks of. The substrate only sets the lattice in the plane. Strain is positive under tension, against a lattice that in an alloy is interpolated linearly between calculated ones.", "barriers_from_the_first_layer_into_the_second_eV": {"r²SCAN": {"electrons": 0.186, "holes": -0.088}, "HSE06": {"electrons": 0.171, "holes": -0.089}, "dielectric-dependent hybrid": {"electrons": 0.198, "holes": -0.042}, "that hybrid with spin–orbit coupling": {"electrons": 0.198, "holes": -0.042}}, "calculated_alignment": "between straddling and staggered, as one barrier is under 0.1 eV", "layers": [{"material": "β-In₀.₂₅Ga₁.₇₅O₃", "is_an_ordered_model_of_an_alloy": true, "strains_along_the_cell_vectors_in_the_plane_percent": [0.0, 0.0], "principal_strains_in_the_plane_percent": [0.0, 0.0], "strain_along_the_growth_percent": 0.03, "mean_bonds_A": {"In–O": 2.141, "Ga–O": 2.011, "Ga–O in tetrahedra": 1.848}, "electronic_permittivity_r2scan": 3.82, "share_of_exact_exchange": 0.262, "orbitals_of_the_edges_r2scan": {"valence": {"O 2p": 0.984, "Ga 3d": 0.011}, "conduction": {"O 2s": 0.308, "O 2p": 0.015, "In 5s": 0.106, "Ga 4s": 0.559, "Ga 4p": 0.011}}, "gap_eV": {"r²SCAN": 2.782, "HSE06": 3.912, "dielectric-dependent hybrid": 4.746, "that hybrid with spin–orbit coupling": 4.747}, "structure_before_relaxing_A": {"symbols": ["O", "O", "O", "O", "O", "O", "O", "O", "O", "O", "O", "O", "In", "Ga", "Ga", "Ga", "Ga", "Ga", "Ga", "Ga"], "cell": [[5.861, 0.0, 0.0], [-2.865968, 12.101253, 0.0], [0.0, 0.0, 3.086]], "positions": [[0.171825, 1.996707, 0.0], [2.803931, 2.093517, 0.0], [0.084757, 6.002222, 0.0], [2.910275, 6.099032, 0.0], [0.191102, 10.007736, 0.0], [2.823207, 10.104546, 0.0], [4.343259, 0.048405, 1.543], [1.624086, 3.95711, 1.543], [4.256191, 4.05392, 1.543], [-1.261159, 8.047333, 1.543], [1.370947, 8.144143, 1.543], [-1.348227, 12.052848, 1.543], [3.046217, 4.114426, 0.0], [-0.051185, 7.986827, 0.0], [1.381799, 1.9362, 1.543], [1.613233, 10.165053, 1.543], [4.401558, 1.089113, 0.0], [-1.406526, 11.01214, 0.0], [0.026458, 4.961514, 1.543], [2.968574, 7.139739, 1.543]]}, "structure_after_relaxing_A": {"symbols": ["O", "O", "O", "O", "O", "O", "O", "O", "O", "O", "O", "O", "In", "Ga", "Ga", "Ga", "Ga", "Ga", "Ga", "Ga"], "cell": [[5.861, 0.0, 0.0], [-2.865968, 12.101253, 0.0], [0.0, 0.0, 3.086981]], "positions": [[0.136097, 1.854593, 0.0], [2.745886, 1.959608, 0.0], [0.1395, 6.067991, 0.0], [2.956919, 6.281229, 0.0], [0.186594, 10.015025, 0.0], [2.810455, 10.108569, 0.0], [4.326819, 0.004316, 1.54349], [1.513977, 3.885846, 1.54349], [4.414574, 4.054143, 1.54349], [-1.205242, 8.082825, 1.54349], [1.381438, 8.207431, 1.54349], [-1.386282, 11.984936, 1.54349], [3.024133, 4.14363, 0.0], [-0.011925, 8.022356, 0.0], [1.319384, 1.822645, 1.54349], [1.597009, 10.188692, 1.54349], [4.357974, 1.011979, 0.0], [-1.42324, 10.978329, 0.0], [0.061855, 5.051211, 1.54349], [3.004398, 7.287177, 1.54349]]}}, {"material": "β-Al₀.₂₅In₀.₂₅Ga₁.₅O₃", "is_an_ordered_model_of_an_alloy": true, "strains_along_the_cell_vectors_in_the_plane_percent": [0.39, 0.45], "principal_strains_in_the_plane_percent": [0.39, 0.47], "strain_along_the_growth_percent": -0.37, "mean_bonds_A": {"In–O": 2.142, "Ga–O": 2.012, "Al–O": 1.955, "Ga–O in tetrahedra": 1.849}, "electronic_permittivity_r2scan": 3.71, "share_of_exact_exchange": 0.269, "orbitals_of_the_edges_r2scan": {"valence": {"O 2p": 0.985, "Ga 3d": 0.011}, "conduction": {"O 2s": 0.301, "O 2p": 0.036, "In 5s": 0.123, "Ga 4s": 0.487, "Ga 4p": 0.015, "Al 3s": 0.038}}, "gap_eV": {"r²SCAN": 2.879, "HSE06": 3.994, "dielectric-dependent hybrid": 4.903, "that hybrid with spin–orbit coupling": 4.904}, "structure_before_relaxing_A": {"symbols": ["O", "O", "O", "O", "O", "O", "O", "O", "O", "O", "O", "O", "In", "Ga", "Ga", "Al", "Ga", "Ga", "Ga", "Ga"], "cell": [[5.861, 0.0, 0.0], [-2.865968, 12.101253, 0.0], [0.0, 0.0, 3.062118]], "positions": [[0.171825, 1.996707, 0.0], [2.803931, 2.093517, 0.0], [0.084757, 6.002222, 0.0], [2.910275, 6.099032, 0.0], [0.191102, 10.007736, 0.0], [2.823207, 10.104546, 0.0], [4.343259, 0.048405, 1.531059], [1.624086, 3.95711, 1.531059], [4.256191, 4.05392, 1.531059], [-1.261159, 8.047333, 1.531059], [1.370947, 8.144143, 1.531059], [-1.348227, 12.052848, 1.531059], [3.046217, 4.114426, 0.0], [-0.051185, 7.986827, 0.0], [1.381799, 1.9362, 1.531059], [1.613233, 10.165053, 1.531059], [4.401558, 1.089113, 0.0], [-1.406526, 11.01214, 0.0], [0.026458, 4.961514, 1.531059], [2.968574, 7.139739, 1.531059]]}, "structure_after_relaxing_A": {"symbols": ["O", "O", "O", "O", "O", "O", "O", "O", "O", "O", "O", "O", "In", "Ga", "Ga", "Al", "Ga", "Ga", "Ga", "Ga"], "cell": [[5.861, 0.0, 0.0], [-2.865968, 12.101253, 0.0], [0.0, 0.0, 3.05869]], "positions": [[0.118882, 1.827857, 0.0], [2.748949, 1.941681, 0.0], [0.154572, 6.098239, 0.0], [2.960139, 6.291649, 0.0], [0.220635, 10.036973, 0.0], [2.751893, 10.131927, 0.0], [4.322012, -0.067623, 1.529345], [1.510065, 3.881232, 1.529345], [4.425271, 4.067736, 1.529345], [-1.201031, 8.122378, 1.529345], [1.405554, 8.273928, 1.529345], [-1.390455, 11.960681, 1.529345], [3.026121, 4.137736, 0.0], [0.008582, 8.051583, 0.0], [1.314118, 1.795564, 1.529345], [1.587281, 10.187492, 1.529345], [4.348342, 0.959591, 0.0], [-1.441797, 10.936823, 0.0], [0.071319, 5.063125, 1.529345], [3.009872, 7.31396, 1.529345]]}}], "superlattice": {"thicknesses_A": {"β-Al₀.₂₅In₀.₂₅Ga₁.₅O₃": 10.7, "β-In₀.₂₅Ga₁.₇₅O₃": 10.8}, "atoms_held": [2, 5, 9, 12, 16, 19, 22, 25, 29, 32, 36, 39, 44, 47, 50, 53, 58, 61, 64, 67, 71, 74, 78, 81, 85, 88, 93, 96, 100, 103, 107, 110, 113, 116, 121, 124, 127, 130, 135, 138], "structure_before_relaxing_A": {"symbols": ["O", "O", "O", "O", "O", "O", "O", "O", "O", "O", "O", "O", "O", "O", "O", "O", "O", "O", "O", "O", "O", "O", "O", "O", "O", "O", "O", "O", "O", "O", "O", "O", "O", "O", "O", "O", "O", "O", "O", "O", "O", "O", "In", "In", "In", "In", "Ga", "Ga", "Ga", "Ga", "Ga", "Ga", "Al", "Al", "Al", "Al", "Ga", "Ga", "Ga", "Ga", "Ga", "Ga", "Ga", "Ga", "Ga", "Ga", "Ga", "Ga", "Ga", "Ga", "O", "O", "O", "O", "O", "O", "O", "O", "O", "O", "O", "O", "O", "O", "O", "O", "O", "O", "O", "O", "O", "O", "O", "O", "O", "O", "O", "O", "O", "O", "O", "O", "O", "O", "O", "O", "O", "O", "O", "O", "O", "O", "In", "In", "In", "Ga", "Ga", "Ga", "Ga", "Ga", "Ga", "Ga", "Ga", "Ga", "Ga", "Ga", "Ga", "Ga", "Ga", "Ga", "Ga", "Ga", "Ga", "Ga", "Ga", "Ga", "Ga", "Ga", "Ga", "Ga"], "cell": [[5.861, 0.0, 0.0], [-2.865968, 12.101253, 0.0], [0.0, 0.0, 21.509848]], "positions": [[0.118882, 1.827857, 0.0], [0.118882, 1.827857, 3.05869], [0.118882, 1.827857, 6.11738], [0.118882, 1.827857, 9.17607], [2.748949, 1.941681, 3.05869], [2.748949, 1.941681, 6.11738], [2.748949, 1.941681, 9.17607], [0.154572, 6.098239, 0.0], [0.154572, 6.098239, 3.05869], [0.154572, 6.098239, 6.11738], [0.154572, 6.098239, 9.17607], [2.960139, 6.291649, 3.05869], [2.960139, 6.291649, 6.11738], [2.960139, 6.291649, 9.17607], [0.220635, 10.036973, 0.0], [0.220635, 10.036973, 3.05869], [0.220635, 10.036973, 6.11738], [0.220635, 10.036973, 9.17607], [2.751893, 10.131927, 3.05869], [2.751893, 10.131927, 6.11738], [2.751893, 10.131927, 9.17607], [1.456044, 12.03363, 1.529345], [1.456044, 12.03363, 4.588035], [1.456044, 12.03363, 7.646725], [1.510065, 3.881232, 1.529345], [1.510065, 3.881232, 4.588035], [1.510065, 3.881232, 7.646725], [1.510065, 3.881232, 10.705415], [4.425271, 4.067736, 1.529345], [4.425271, 4.067736, 4.588035], [4.425271, 4.067736, 7.646725], [-1.201031, 8.122378, 1.529345], [-1.201031, 8.122378, 4.588035], [-1.201031, 8.122378, 7.646725], [-1.201031, 8.122378, 10.705415], [1.405554, 8.273928, 1.529345], [1.405554, 8.273928, 4.588035], [1.405554, 8.273928, 7.646725], [-1.390455, 11.960681, 1.529345], [-1.390455, 11.960681, 4.588035], [-1.390455, 11.960681, 7.646725], [-1.390455, 11.960681, 10.705415], [3.026121, 4.137736, 0.0], [3.026121, 4.137736, 3.05869], [3.026121, 4.137736, 6.11738], [3.026121, 4.137736, 9.17607], [0.008582, 8.051583, 3.05869], [0.008582, 8.051583, 6.11738], [0.008582, 8.051583, 9.17607], [1.314118, 1.795564, 1.529345], [1.314118, 1.795564, 4.588035], [1.314118, 1.795564, 7.646725], [1.587281, 10.187492, 1.529345], [1.587281, 10.187492, 4.588035], [1.587281, 10.187492, 7.646725], [1.587281, 10.187492, 10.705415], [4.348342, 0.959591, 0.0], [4.348342, 0.959591, 3.05869], [4.348342, 0.959591, 6.11738], [4.348342, 0.959591, 9.17607], [-1.441797, 10.936823, 3.05869], [-1.441797, 10.936823, 6.11738], [-1.441797, 10.936823, 9.17607], [0.071319, 5.063125, 1.529345], [0.071319, 5.063125, 4.588035], [0.071319, 5.063125, 7.646725], [3.009872, 7.31396, 1.529345], [3.009872, 7.31396, 4.588035], [3.009872, 7.31396, 7.646725], [3.009872, 7.31396, 10.705415], [0.136097, 1.854593, 12.248906], [0.136097, 1.854593, 15.335887], [0.136097, 1.854593, 18.422868], [2.745886, 1.959608, 12.248906], [2.745886, 1.959608, 15.335887], [2.745886, 1.959608, 18.422868], [2.745886, 1.959608, 0.0], [0.1395, 6.067991, 12.248906], [0.1395, 6.067991, 15.335887], [0.1395, 6.067991, 18.422868], [2.956919, 6.281229, 12.248906], [2.956919, 6.281229, 15.335887], [2.956919, 6.281229, 18.422868], [2.956919, 6.281229, 0.0], [0.186594, 10.015025, 12.248906], [0.186594, 10.015025, 15.335887], [0.186594, 10.015025, 18.422868], [2.810455, 10.108569, 12.248906], [2.810455, 10.108569, 15.335887], [2.810455, 10.108569, 18.422868], [2.810455, 10.108569, 0.0], [4.326819, 0.004316, 10.705415], [4.326819, 0.004316, 13.792396], [4.326819, 0.004316, 16.879377], [4.326819, 0.004316, 19.966358], [1.513977, 3.885846, 13.792396], [1.513977, 3.885846, 16.879377], [1.513977, 3.885846, 19.966358], [4.414574, 4.054143, 10.705415], [4.414574, 4.054143, 13.792396], [4.414574, 4.054143, 16.879377], [4.414574, 4.054143, 19.966358], [-1.205242, 8.082825, 13.792396], [-1.205242, 8.082825, 16.879377], [-1.205242, 8.082825, 19.966358], [1.381438, 8.207431, 10.705415], [1.381438, 8.207431, 13.792396], [1.381438, 8.207431, 16.879377], [1.381438, 8.207431, 19.966358], [-1.386282, 11.984936, 13.792396], [-1.386282, 11.984936, 16.879377], [-1.386282, 11.984936, 19.966358], [3.024133, 4.14363, 12.248906], [3.024133, 4.14363, 15.335887], [3.024133, 4.14363, 18.422868], [-0.011925, 8.022356, 12.248906], [-0.011925, 8.022356, 15.335887], [-0.011925, 8.022356, 18.422868], [-0.011925, 8.022356, 0.0], [1.319384, 1.822645, 10.705415], [1.319384, 1.822645, 13.792396], [1.319384, 1.822645, 16.879377], [1.319384, 1.822645, 19.966358], [1.597009, 10.188692, 13.792396], [1.597009, 10.188692, 16.879377], [1.597009, 10.188692, 19.966358], [4.357974, 1.011979, 12.248906], [4.357974, 1.011979, 15.335887], [4.357974, 1.011979, 18.422868], [-1.42324, 10.978329, 12.248906], [-1.42324, 10.978329, 15.335887], [-1.42324, 10.978329, 18.422868], [-1.42324, 10.978329, 0.0], [0.061855, 5.051211, 10.705415], [0.061855, 5.051211, 13.792396], [0.061855, 5.051211, 16.879377], [0.061855, 5.051211, 19.966358], [3.004398, 7.287177, 13.792396], [3.004398, 7.287177, 16.879377], [3.004398, 7.287177, 19.966358]]}, "structure_after_relaxing_A": {"symbols": ["O", "O", "O", "O", "O", "O", "O", "O", "O", "O", "O", "O", "O", "O", "O", "O", "O", "O", "O", "O", "O", "O", "O", "O", "O", "O", "O", "O", "O", "O", "O", "O", "O", "O", "O", "O", "O", "O", "O", "O", "O", "O", "In", "In", "In", "In", "Ga", "Ga", "Ga", "Ga", "Ga", "Ga", "Al", "Al", "Al", "Al", "Ga", "Ga", "Ga", "Ga", "Ga", "Ga", "Ga", "Ga", "Ga", "Ga", "Ga", "Ga", "Ga", "Ga", "O", "O", "O", "O", "O", "O", "O", "O", "O", "O", "O", "O", "O", "O", "O", "O", "O", "O", "O", "O", "O", "O", "O", "O", "O", "O", "O", "O", "O", "O", "O", "O", "O", "O", "O", "O", "O", "O", "O", "O", "O", "O", "In", "In", "In", "Ga", "Ga", "Ga", "Ga", "Ga", "Ga", "Ga", "Ga", "Ga", "Ga", "Ga", "Ga", "Ga", "Ga", "Ga", "Ga", "Ga", "Ga", "Ga", "Ga", "Ga", "Ga", "Ga", "Ga", "Ga"], "cell": [[5.861, 0.0, 0.0], [-2.865968, 12.101253, 0.0], [0.0, 0.0, 21.509848]], "positions": [[0.126181, 1.83978, -0.00594], [0.117991, 1.831763, 3.058281], [0.118882, 1.827857, 6.11738], [0.116765, 1.830795, 9.180014], [2.749937, 1.945945, 3.059033], [2.748949, 1.941681, 6.11738], [2.74842, 1.946081, 9.179694], [0.148362, 6.083713, -0.012974], [0.153791, 6.092138, 3.055343], [0.154572, 6.098239, 6.11738], [0.154625, 6.089591, 9.183721], [2.958654, 6.290816, 3.058372], [2.960139, 6.291649, 6.11738], [2.953932, 6.289309, 9.182504], [0.203197, 10.024704, 0.040598], [0.218337, 10.03676, 3.058405], [0.220635, 10.036973, 6.11738], [0.214631, 10.035997, 9.181569], [2.750293, 10.136259, 3.064454], [2.751893, 10.131927, 6.11738], [2.747436, 10.140291, 9.174541], [1.456024, 12.040369, 1.52389], [1.456044, 12.03363, 4.588035], [1.452821, 12.035385, 7.649411], [1.510686, 3.883742, 1.525043], [1.510065, 3.881232, 4.588035], [1.510388, 3.880817, 7.649263], [1.50864, 3.881508, 10.71562], [4.420874, 4.064268, 1.521267], [4.425271, 4.067736, 4.588035], [4.422451, 4.070822, 7.650018], [-1.199772, 8.101375, 1.528205], [-1.201031, 8.122378, 4.588035], [-1.199485, 8.115028, 7.651159], [-1.1998, 8.094182, 10.713662], [1.402888, 8.266462, 1.532693], [1.405554, 8.273928, 4.588035], [1.405368, 8.274366, 7.65033], [-1.385553, 11.976285, 1.534064], [-1.390455, 11.960681, 4.588035], [-1.391158, 11.961912, 7.647698], [-1.388433, 11.977717, 10.707108], [3.025033, 4.139937, -0.012396], [3.026802, 4.140063, 3.056464], [3.026121, 4.137736, 6.11738], [3.026693, 4.138615, 9.183096], [0.008607, 8.044689, 3.056612], [0.008582, 8.051583, 6.11738], [0.007073, 8.043365, 9.183437], [1.315034, 1.808273, 1.529179], [1.314118, 1.795564, 4.588035], [1.312907, 1.798311, 7.649154], [1.579371, 10.185735, 1.546382], [1.587281, 10.187492, 4.588035], [1.586402, 10.188023, 7.644487], [1.577892, 10.187756, 10.694417], [4.351814, 0.984213, 0.004389], [4.348027, 0.961774, 3.058792], [4.348342, 0.959591, 6.11738], [4.34648, 0.961006, 9.180396], [-1.443496, 10.941373, 3.057091], [-1.441797, 10.936823, 6.11738], [-1.445129, 10.945403, 9.181461], [0.067741, 5.05925, 1.523726], [0.071319, 5.063125, 4.588035], [0.071671, 5.062327, 7.648725], [3.005024, 7.309085, 1.524241], [3.009872, 7.31396, 4.588035], [3.008366, 7.310133, 7.650737], [3.003108, 7.307196, 10.717517], [0.12617, 1.839806, 12.249859], [0.136097, 1.854593, 15.335887], [0.136893, 1.849992, 18.422768], [2.74525, 1.951279, 12.249536], [2.745886, 1.959608, 15.335887], [2.745038, 1.957323, 18.42411], [2.746681, 1.951551, -0.005174], [0.147919, 6.081313, 12.25544], [0.1395, 6.067991, 15.335887], [0.141823, 6.074363, 18.419069], [2.953694, 6.286274, 12.251251], [2.956919, 6.281229, 15.335887], [2.95866, 6.281639, 18.422022], [2.95766, 6.286019, -0.00746], [0.198173, 10.023727, 12.203887], [0.186594, 10.015025, 15.335887], [0.188525, 10.014765, 18.423035], [2.776962, 10.124377, 12.190025], [2.810455, 10.108569, 15.335887], [2.810831, 10.104453, 18.427739], [2.780399, 10.121817, 0.055001], [4.319413, -0.058615, 10.71842], [4.322935, -0.000966, 13.796495], [4.326819, 0.004316, 16.879377], [4.323729, -0.002906, 19.959937], [1.511613, 3.882508, 13.792877], [1.513977, 3.885846, 16.879377], [1.510929, 3.883585, 19.962689], [4.418378, 4.063108, 10.720881], [4.414811, 4.060851, 13.795053], [4.414574, 4.054143, 16.879377], [4.417191, 4.062253, 19.958068], [-1.206273, 8.096122, 13.791098], [-1.205242, 8.082825, 16.879377], [-1.206242, 8.101626, 19.964579], [1.401672, 8.266597, 10.709195], [1.384298, 8.215492, 13.789281], [1.381438, 8.207431, 16.879377], [1.385035, 8.214822, 19.967519], [-1.394182, 11.970775, 13.784483], [-1.386282, 11.984936, 16.879377], [-1.391851, 11.968937, 19.970761], [3.02234, 4.141248, 12.255087], [3.024133, 4.14363, 15.335887], [3.022494, 4.142159, 18.420478], [-0.004939, 8.037136, 12.251367], [-0.011925, 8.022356, 15.335887], [-0.010684, 8.030154, 18.420781], [-0.003082, 8.037377, -0.008145], [1.312512, 1.809774, 10.711009], [1.3154, 1.811995, 13.78872], [1.319384, 1.822645, 16.879377], [1.316352, 1.809246, 19.966979], [1.605273, 10.190613, 13.776691], [1.597009, 10.188692, 16.879377], [1.606965, 10.188925, 19.983599], [4.350645, 0.985627, 12.23986], [4.357974, 1.011979, 15.335887], [4.357596, 1.009619, 18.422532], [-1.435272, 10.96007, 12.23938], [-1.42324, 10.978329, 15.335887], [-1.422574, 10.973561, 18.421042], [-1.432714, 10.956821, 0.003685], [0.065566, 5.059032, 10.716851], [0.064698, 5.053439, 13.791933], [0.061855, 5.051211, 16.879377], [0.065892, 5.056806, 19.960391], [3.006947, 7.28929, 13.79449], [3.004398, 7.287177, 16.879377], [3.008626, 7.291309, 19.961428]]}}, "run_times": ["r²SCAN relaxation of a strained layer in the DFT code, 2 runs (20 atoms): 42 to 73 s each on 16 vCPUs (AMD EPYC, Intel Xeon).", "r²SCAN bands and permittivity of a strained layer in the DFT code, 2 runs (20 atoms): 106 to 154 s each on 16 vCPUs (AMD EPYC, Intel Xeon).", "r²SCAN, HSE06, dielectric-dependent hybrid and spin–orbit levels of a strained layer in the DFT code, 2 runs (20 atoms): 85 to 131 s each on 16 vCPUs (AMD EPYC, Intel Xeon).", "r²SCAN relaxation of the superlattice (140 atoms): 149 s on 16 vCPUs (AMD EPYC)."]}